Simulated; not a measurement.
{"formula": "Ac2HgS4", "space_group": "C2/m", "property": "Bader charges", "method": {"name": "r²SCAN+rVV10, with Bader's analysis of the density", "program": "our DFT code", "known_error": "In our tests on over 100 crystals, our DFT code's and VASP's mean charges of an element differed by 0.01 e in the median, and by about 0.3 e at most, in perchlorates, where our DFT code's match a calculation with all the electrons."}, "notes": ["Sites are numbered by element in the order of the structure's list, and are given only where an element's atoms differ by 0.05 e or more.", "A Bader charge is not an oxidation state: in a salt it's usually smaller, and in an alloy it also counts how the atoms share the space.", "Our own script averages the atoms' charges, and gives any maximum of the density on a bond between two like atoms of a non-metal or metalloid to those atoms.", "The values leave out spin–orbit coupling.", "The remaining notes are on the crystal's structure and ground state.", "The gap in r²SCAN+rVV10 is typically 20 to 30% too narrow, by our tests."], "values": {"mean_charges_e": {"Hg": 0.51, "Ac": 2.11, "S": -1.18}, "charges_of_unlike_sites_e": {"S1": -1.0, "S2": -1.03, "S3": -1.36, "S4": -1.34}, "mean_basin_volumes_Å3": {"Hg": 30.8, "Ac": 24.8, "S": 32.2}}, "structure": {"cell": {"a": 17.226, "b": 4.632, "c": 12.543, "beta": 119.85}, "sites": [["Hg", "4i", 0.1253, 0, 0.1737], ["Ac", "4i", 0.1632, 0, 0.7999], ["Ac", "4i", 0.3782, 0, 0.5462], ["S", "4i", 0.0389, 0, 0.2684], ["S", "4i", 0.2019, 0, 0.0642], ["S", "4i", 0.2348, 0, 0.6204], ["S", "4i", 0.4239, 0, 0.3489]], "relaxed_in": "r²SCAN+rVV10", "starting_structure": "a calculated one from the Alexandria database"}, "ground_state": {"method": "r²SCAN+rVV10", "program": "our DFT code", "energy_above_hull_meV_per_atom": 30, "magnetic_order": "none"}, "notes_on_the_results": {"notes": ["The basins leave out 4% of the cell, where the density is under 0.001 electrons per bohr³."]}, "run_times": {"this_property": ["Our DFT code, r²SCAN+rVV10 single point with Bader charges (14 atoms, 108 k-points): 34 s on 16 vCPUs (Intel Xeon)."]}}